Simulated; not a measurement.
{"formula": "C22H24O16Pr2", "space_group": "P-1", "property": "band gap under pressure", "method": {"name": "r²SCAN+rVV10, from cells of slightly less and more volume with the shape and atoms relaxed, at 0 K", "program": "our DFT code", "known_error": "In our tests of r²SCAN on nine mostly stiff crystals without moments, the gap's dE/d ln V was on average 1.0 eV from the measured one and its dE/dP 7 meV per GPa, though a soft crystal's error per GPa can be many times that; none of those tests used our PAW files with 4f in the core."}, "notes": ["Its molecules, chains or layers are only weakly bound to one another, so the modulus, and any slope per GPa, is rough.", "With 4f held in the core, the band edges are those of the other electrons, and the real crystal may have a 4f level between them.", "The remaining notes are on the crystal's structure and ground state.", "Pr is calculated as trivalent, with its 4f electrons held in the core, so their moment and levels are left out. Its PAW file is pslibrary's, regenerated with an added f projector that was set by agreement with VASP.", "Pr's filled 4f level can really lie above the anions' bands, and narrow the gap greatly.", "The gap in r²SCAN+rVV10 is usually too narrow, unless a real 4f level lies inside it."], "caution": "Some of these results are doubtful; see the notes after them.", "values": {"gap_slope_with_pressure_meV_per_GPa": -158, "gap_slope_with_log_volume_eV": 2.76, "least_direct_gap_slope_with_log_volume_eV": 0.42, "hydrostatic_bulk_modulus_GPa": 17.5}, "structure": {"cell": {"a": 6.961, "b": 9.905, "c": 10.715, "alpha": 97.22, "beta": 110.5, "gamma": 105.23}, "sites": [["Pr", "2i", 0.2544, 0.4106, 0.0721], ["H", "2i", 0.0371, 0.6658, 0.6965], ["H", "2i", 0.1075, 0.8637, 0.01], ["H", "2i", 0.0336, 0.8644, 0.2906], ["H", "2i", 0.107, 0.3975, 0.5696], ["H", "2i", 0.1452, 0.5868, 0.4386], ["H", "2i", 0.2224, 0.7709, 0.1054], ["H", "2i", 0.1866, 0.831, 0.5276], ["H", "2i", 0.2919, 0.658, 0.6991], ["H", "2i", 0.2438, 0.1193, 0.9252], ["H", "2i", 0.431, 0.2384, 0.9079], ["H", "2i", 0.3621, 0.3194, 0.4451], ["H", "2i", 0.4138, 0.0417, 0.7229], ["C", "2i", 0.0145, 0.4721, 0.5649], ["C", "2i", 0.1053, 0.1249, 0.2148], ["C", "2i", 0.1345, 0.5956, 0.6961], ["C", "2i", 0.1365, 0.9563, 0.3768], ["C", "2i", 0.1737, 0.5367, 0.8221], ["C", "2i", 0.1878, 0.0941, 0.3532], ["C", "2i", 0.2224, 0.9381, 0.5094], ["C", "2i", 0.3205, 0.2123, 0.463], ["C", "2i", 0.3511, 0.0565, 0.6195], ["C", "2i", 0.3982, 0.1948, 0.5963], ["C", "2i", 0.4736, 0.6738, 0.2909], ["O", "2i", 0.075, 0.9523, 0.8774], ["O", "2i", 0.0363, 0.5157, 0.8764], ["O", "2i", 0.0884, 0.7939, 0.0667], ["O", "2i", 0.2264, 0.2376, 0.2016], ["O", "2i", 0.3505, 0.2176, 0.966], ["O", "2i", 0.3425, 0.5016, 0.8727], ["O", "2i", 0.4042, 0.6854, 0.1658], ["O", "2i", 0.4363, 0.5519, 0.3169]], "relaxed_in": "r²SCAN+rVV10", "starting_structure": "a measured one from the Crystallography Open Database"}, "ground_state": {"method": "r²SCAN+rVV10", "program": "our DFT code", "energy_above_hull_meV_per_atom": 113, "band_gap_eV": 3.76, "magnetic_order_without_4f_moments": "none"}, "notes_on_the_results": {"notes": ["With 2% less and more volume (steps of 0.02 in ln V), and the shape and atoms relaxed, the pressure changes by +0.34 and −0.36 GPa, which is a bulk modulus of 17.5 GPa. Each 1% of volume changes a by 0.28%, b by 0.81% and c by −0.02%, and the angles too.", "The r²SCAN+rVV10 gap changes by −57 meV when squeezed and by +54 meV when stretched, so dE/d ln V is 2.76 eV and dE/dP is −158.2 meV per GPa.", "The least direct gap changes by −10 meV when squeezed and by +6 meV when stretched, so its dE/d ln V is 0.42 eV and its dE/dP is −23.8 meV per GPa.", "A slope of under 1 eV in the volume is within the method's error, so even its sign is unsure.", "The remaining notes are on the crystal's structure and ground state.", "The crystal's relaxation moved far from the starting structure."]}, "run_times": {"this_property": ["Our DFT code, r²SCAN+rVV10 relaxation in a fixed cell, 11 runs (64 atoms, 72 k-points): from 35 s (1 step) to 2.5 min (9 steps) on 16 vCPUs, summing to 19 min.", "Our DFT code, r²SCAN+rVV10 single point with band energies, 3 runs (64 atoms, 18 k-points): from 19 s (bands at 37 k-points) to 24 s (bands at 65 k-points) on 16 vCPUs (AMD EPYC), summing to 65 s.", "Together these used 5.3 vCPU-hours."]}}